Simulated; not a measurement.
{"formula": "In2AlAs3", "space_group": "I-4m2", "property": "point defect", "of": {"defect": "Si on Al's site"}, "method": {"name": "r²SCAN+rVV10 supercell at one k-point, searched from several starting structures in PBEsol, corrected for its size, and set against HSE06's band edges", "program": "VASP 6.6.1, with our DFT code for the band edges and the permittivity, and pydefect 0.10.1 for the correction"}, "notes": ["Charges from +1 to −3 were calculated, in a supercell of 54 atoms whose images lie 12.6 Å apart. There, at one mean-value k-point, away from Γ, VASP relaxed 19 defect structures with PBEsol, and then, with r²SCAN+rVV10, the best at each charge that the defect held. A relaxation stops, often at its first step in the second functional, once it is predicted to gain under 4 meV more in the first or 8 meV in the second, and that gain is counted. One that runs out of steps may have up to 50 meV left. The size correction (after Kumagai and Oba) uses a static permittivity of 12.9 to 13.2 by axis.", "Only the nearest neighbours are listed, so longer bonds may be left out."], "caution": "Some of these results are doubtful; see the notes after them.", "values": {"host_band_gap_eV": 1.12, "stable_charges": [1, 0], "transition_levels": [{"charges": "+1/0", "above_valence_band_eV": 1.11, "below_conduction_band_eV": 0.01, "kind": "shallow donor"}], "formation_energy_with_fermi_level_at_valence_band_top_eV": {"+1": -0.21, "0": 0.9}, "formation_energy_with_fermi_level_in_mid_gap_eV": 0.35, "growth_for_these_energies": {"favours_the_defect": "most", "chemical_potentials_from_elements_at_0_K_eV": {"Si": 0.0, "Al": -0.99}, "in_equilibrium_with": ["the phases into which the crystal would decompose, in its place", "solid InAs from the Materials Project", "solid InAlAs₂ from Alexandria", "solid SiAs (structure by analogy)"]}}, "structure": {"cell": {"a": 4.196, "c": 17.837}, "sites": [["In", "4e", 0, 0, 0.3374], ["Al", "2a", 0, 0, 0], ["As", "2c", 0, 0.5, 0.25], ["As", "4f", 0, 0.5, 0.5742]], "relaxed_in": "r²SCAN+rVV10", "starting_structure": "a calculated one, made by putting other elements into a structure from the Materials Project or the Crystallography Open Database and relaxing it with the learned potential PET-OMat"}, "ground_state": {"method": "r²SCAN+rVV10", "program": "our DFT code", "energy_above_hull_meV_per_atom": 13, "magnetic_order": "none"}, "notes_on_the_results": {"notes": ["Aligned by the mean electrostatic potential, HSE06's valence-band top lies 0.17 eV below r²SCAN+rVV10's, and its conduction-band bottom 0.12 eV above r²SCAN+rVV10's, whose gap is 0.83 eV with the supercell's settings. Unless it is said below, a deep level stays put while those edges move, so its depth changes by that edge's shift.", "The level (+1/0) is shallow: no deeper state of its electron was found by a search that began in PBEsol, and a hydrogen-like model with a calculated band mass of 0.082 free-electron masses binds it by under 0.01 eV.", "At a charge of +1, it has 4 As at 2.42 Å, where Al had 4 As at 2.48 Å.", "These energies put the crystal 13 meV per atom above its competing phases of other formulas, which is within the functional's error, so it is taken as level with them, which narrows the chemical potentials' range or fixes them.", "With the Fermi level at the valence-band top, the formation energy is 2.95 eV at a charge of −1, 5.29 eV at −2 and 7.61 eV at −3. By these runs those charges are never stable, and in a larger cell the defect may not keep them.", "With the Fermi level less than 0.21 eV above the valence-band top its energy is below zero, so it would form until it had pushed the Fermi level back.", "The remaining notes are on the crystal's structure and ground state.", "At its size, the gap in r²SCAN+rVV10 is typically 20 to 40% too narrow, by our tests, and can be under half the real one."], "on_the_method": {"known_error": "Twenty donors' levels were 0.15 eV from measured ones on average, but the seven deeper than 0.1 eV were 0.4 off and the worst 1.4; formation energies were 0.5 eV off for Schottky and Frenkel pairs, nearly all in halides, and a like calculation of neutral oxygen vacancies was 0.8 eV off."}}, "run_times": {"this_property": ["Our DFT code, r²SCAN single point, 2 runs (6 atoms): 9 s (243 k-points) and 10 s (64 k-points) on 4 vCPUs (AMD EPYC).", "Our DFT code, r²SCAN single point with band energies, 2 runs (6 atoms, 144 k-points): 7 s (bands at 3 k-points) and 16 s (bands at 87 k-points) on 4 vCPUs (AMD EPYC).", "Our DFT code, HSE06 single point (6 atoms, 147 k-points): 22 s on 16 vCPUs (AMD EPYC 9R45).", "Our DFT code, r²SCAN single point with band energies (6 atoms, 147 k-points, bands at 4 k-points): 6 s on 4 vCPUs (AMD EPYC 9R45).", "Our DFT code, r²SCAN DFPT Γ-point phonons, permittivity and Born charges with their ground state (6 atoms, 144 k-points, 576-point k-mesh for the density and further k-points of its own for the field's response): 3.1 min on 4 vCPUs (Intel Xeon 6975P-C).", "pydefect, finite-size charge corrections, 26 runs: 2 to 4 s each on 4 vCPUs (AMD EPYC), summing to 73 s.", "Its runs, timed or not, include those on the perfect crystal, and any on an element, but not those behind its hull of competing phases."]}}